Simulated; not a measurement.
{"formula": "WMoO6", "space_group": "Amm2", "property": "orbital make-up of the electronic states", "method": {"name": "r²SCAN, with Löwdin's projections of the states", "program": "our DFT code", "known_error": "In our tests on 61 crystals, our DFT code and VASP agreed within 0.05 eV on a centre and 1 point on a share nine times in ten, but another choice of orbitals often changes a share by 10 to 60% of itself, and typically moves a centre by 0.1 eV, or by 0.3 for an early metal's d and 0.7 for a metal's p."}, "notes": ["Our DFT code projects the states on free atoms' orbitals, made orthogonal by Löwdin's method, and our own script averages over energy, so counts and shares are approximate.", "A shell's centre is the mean energy of the middle 80% of its filled states, over all its element's atoms, and its marks are the means around their 10% and 90% points. Its count includes its share of the bonds, so a formally empty shell has one too.", "What a shell has below the lowest energy that is counted, as in the 2s bands of N, O and F, is left out, so its count can be short.", "Energies are from the valence-band top, and states are counted down to −12 eV. A shell may have gaps between its marks, so its centre is a mean and needn't be a level. Weight in a distant band can pull a mark far out, and the centre too.", "The shares of the highest filled and the lowest empty state are means over any states that are degenerate with them. Those within 0.3 eV can differ, since a flatter band nearby can outweigh that state.", "The rest of the states lies in shells that aren't named, such as most elements' outer s, or in no orbital, as between the atoms. Most metals' empty p shells aren't projected on, so their neighbours' counts and shares take in part of that weight.", "These states are calculated without spin–orbit coupling, which would split W 5d.", "The remaining notes are on the crystal's structure and ground state.", "The gap in r²SCAN is typically 20 to 30% too narrow, by our tests."], "values": {"filled_shells": {"W 5d": {"electrons_per_atom": 3.0, "centre_eV": -4.38, "lower_mark_eV": -6.3, "upper_mark_eV": -2.6}, "Mo 4d": {"electrons_per_atom": 3.3, "centre_eV": -4.53, "lower_mark_eV": -6.3, "upper_mark_eV": -2.8}, "O 2p": {"electrons_per_atom": 4.7, "centre_eV": -2.78, "lower_mark_eV": -5.6, "upper_mark_eV": -0.7}}, "shares_within_0.3_eV_of_the_valence_band_top_percent": {"O 2p": 99, "the rest": 1}, "shares_within_0.3_eV_of_the_conduction_band_bottom_percent": {"Mo 4d": 44, "W 5d": 33, "O 2p": 20, "the rest": 3}, "shares_of_the_highest_filled_state_percent": {"O 2p": 100}, "shares_of_the_lowest_empty_state_percent": {"Mo 4d": 46, "W 5d": 37, "O 2p": 13, "the rest": 4}}, "structure": {"cell": {"a": 7.364, "b": 5.512, "c": 5.559}, "sites": [["W", "2a", 0, 0, 0], ["Mo", "2b", 0.5, 0, 0.1482], ["O", "4c", 0.2509, 0, 0.0694], ["O", "4d", 0, 0.2455, 0.7965], ["O", "4e", 0.5, 0.2444, 0.3425]], "relaxed_in": "r²SCAN", "starting_structure": "a calculated one from the Materials Project"}, "ground_state": {"method": "r²SCAN", "program": "our DFT code", "energy_above_hull_meV_per_atom": 7, "magnetic_order": "none"}, "run_times": {"this_property": ["Our DFT code, r²SCAN single point with density of states (8 atoms, 196 k-points, 1,568-point k-mesh for the density of states): 23 s on 16 vCPUs (AMD EPYC)."]}}